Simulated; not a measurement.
{"series": "Ions by the loss of F from MgFX, in the gas", "what_changes": "the ligand X", "about": "These values are gathered from the members' own records, and the series may have further members that aren't given here. A pair of members is compared in the methods that have both. The methods disagree on it if two put it in opposite orders, each by more than any stated margin, and it's otherwise too close to tell if one is within that margin. Signs are counted likewise. A percentage is null where the mean size is within the margin. Agreement between methods doesn't show that they're right.", "quantities": [{"quantity": "the threshold at 0 K of dissociative attachment, with the electron on what is lost, in eV", "methods_and_checks": ["A threshold is the least energy that an electron has to bring for the parts at rest, with no barrier or resonance calculated, and a negative one means that the step gives out energy. Single points in PySCF, in a triple-zeta basis with diffuse functions (quadruple zeta for CCSD(T)), on ωB97X-D3(BJ) structures, with a shared spin–orbit shift and, unless the value is vertical, zero-point energy. A member may never have been made. Each ion has the lowest form that any start reached. Other isomers weren't searched for, and may lie lower. Thresholds of attachment aren't checked against measurements."], "members": [{"member": "e⁻ + Mg(EtCp)F → Mg(EtCp) + F⁻ (X = EtCp, ethylcyclopentadienyl)", "ωB97M-V": 2.81, "PBE0-D3(BJ)": 2.65, "r²SCAN-D4": 2.7, "B2GP-PLYP-D3(BJ)": 2.71, "CCSD(T)": 2.79}, {"member": "e⁻ + MgF2 → MgF + F⁻ (X = F)", "ωB97M-V": 2.66, "PBE0-D3(BJ)": 2.51, "r²SCAN-D4": 2.57, "B2GP-PLYP-D3(BJ)": 2.57, "CCSD(T)": 2.7}, {"member": "e⁻ + MgFCl → MgCl + F⁻ (X = Cl)", "ωB97M-V": 2.66, "PBE0-D3(BJ)": 2.5, "r²SCAN-D4": 2.57, "B2GP-PLYP-D3(BJ)": 2.56, "CCSD(T)": 2.7}, {"member": "e⁻ + MgF(NH2) → Mg(NH2) + F⁻ (X = NH2, amido)", "ωB97M-V": 2.79, "PBE0-D3(BJ)": 2.61, "r²SCAN-D4": 2.67, "B2GP-PLYP-D3(BJ)": 2.68, "CCSD(T)": 2.8}, {"member": "e⁻ + MgF(OH) → Mg(OH) + F⁻ (X = OH, hydroxo)", "ωB97M-V": 2.73, "PBE0-D3(BJ)": 2.56, "r²SCAN-D4": 2.62, "B2GP-PLYP-D3(BJ)": 2.63, "CCSD(T)": 2.76}], "agreement": {"margin": 0.05, "all methods": {"on_each_member's_sign": {"agree": 5, "disagree": 0}, "on_each_pair's_order": {"agree": 4, "disagree": 0, "too_close_to_tell": 6}}, "PBE0-D3(BJ) against ωB97M-V": {"on_each_member's_sign": {"agree": 5, "disagree": 0}, "on_each_pair's_order": {"agree": 6, "disagree": 0, "too_close_to_tell": 4}, "mean_difference": -0.164, "mean_absolute_difference_as_percent_of_the_mean_size": 6.0, "mean_absolute_difference_in_changes_between_members_as_percent_of_their_mean_size": 16.3}, "r²SCAN-D4 against ωB97M-V": {"on_each_member's_sign": {"agree": 5, "disagree": 0}, "on_each_pair's_order": {"agree": 5, "disagree": 0, "too_close_to_tell": 5}, "mean_difference": -0.104, "mean_absolute_difference_as_percent_of_the_mean_size": 3.8, "mean_absolute_difference_in_changes_between_members_as_percent_of_their_mean_size": 18.6}, "B2GP-PLYP-D3(BJ) against ωB97M-V": {"on_each_member's_sign": {"agree": 5, "disagree": 0}, "on_each_pair's_order": {"agree": 7, "disagree": 0, "too_close_to_tell": 3}, "mean_difference": -0.1, "mean_absolute_difference_as_percent_of_the_mean_size": 3.7, "mean_absolute_difference_in_changes_between_members_as_percent_of_their_mean_size": 9.3}, "CCSD(T) against ωB97M-V": {"on_each_member's_sign": {"agree": 5, "disagree": 0}, "on_each_pair's_order": {"agree": 6, "disagree": 0, "too_close_to_tell": 4}, "mean_difference": 0.02, "mean_absolute_difference_as_percent_of_the_mean_size": 1.0, "mean_absolute_difference_in_changes_between_members_as_percent_of_their_mean_size": 34.9}}}, {"quantity": "the threshold at 0 K of dissociative ionisation, in eV", "methods_and_checks": ["A threshold is the least energy that an electron has to bring for the parts at rest, with no barrier or resonance calculated, and a negative one means that the step gives out energy. Single points in PySCF, in a triple-zeta basis with diffuse functions (quadruple zeta for CCSD(T)), on ωB97X-D3(BJ) structures, with a shared spin–orbit shift and, unless the value is vertical, zero-point energy. A member may never have been made. Each ion has the lowest form that any start reached. Other isomers weren't searched for, and may lie lower. The check that follows covers only the members that are marked as within it. On 16 measured thresholds of dissociative ionisation (of halomethanes, three hydrides and three carbonyls), ωB97M-V is off by a mean of 0.25 eV (2.1%), which passes the limit of 3% that was set beforehand, as do its trends."], "members": [{"member": "e⁻ + Mg(EtCp)F → Mg(EtCp)⁺ + F + 2 e⁻ (X = EtCp, ethylcyclopentadienyl)", "ωB97M-V": 12.43, "PBE0-D3(BJ)": 12.31, "r²SCAN-D4": 12.44, "B2GP-PLYP-D3(BJ)": 12.49, "CCSD(T)": 12.55}, {"member": "e⁻ + MgF2 → MgF⁺ + F + 2 e⁻ (X = F)", "ωB97M-V": 13.76, "PBE0-D3(BJ)": 13.7, "r²SCAN-D4": 13.75, "B2GP-PLYP-D3(BJ)": 13.82, "CCSD(T)": 13.84}, {"member": "e⁻ + MgFCl → MgCl⁺ + F + 2 e⁻ (X = Cl)", "ωB97M-V": 13.62, "PBE0-D3(BJ)": 13.54, "r²SCAN-D4": 13.64, "B2GP-PLYP-D3(BJ)": 13.67, "CCSD(T)": 13.74}, {"member": "e⁻ + MgF(NH2) → Mg(NH2)⁺ + F + 2 e⁻ (X = NH2, amido)", "ωB97M-V": 13.11, "PBE0-D3(BJ)": 13.03, "r²SCAN-D4": 13.14, "B2GP-PLYP-D3(BJ)": 13.16, "CCSD(T)": 13.23}, {"member": "e⁻ + MgF(OH) → Mg(OH)⁺ + F + 2 e⁻ (X = OH, hydroxo)", "ωB97M-V": 13.39, "PBE0-D3(BJ)": 13.33, "r²SCAN-D4": 13.39, "B2GP-PLYP-D3(BJ)": 13.44, "CCSD(T)": 13.48}], "agreement": {"margin": 0.05, "all methods": {"on_each_member's_sign": {"agree": 5, "disagree": 0}, "on_each_pair's_order": {"agree": 10, "disagree": 0}}, "PBE0-D3(BJ) against ωB97M-V": {"on_each_member's_sign": {"agree": 5, "disagree": 0}, "on_each_pair's_order": {"agree": 10, "disagree": 0}, "mean_difference": -0.08, "mean_absolute_difference_as_percent_of_the_mean_size": 0.6, "mean_absolute_difference_in_changes_between_members_as_percent_of_their_mean_size": 4.4}, "r²SCAN-D4 against ωB97M-V": {"on_each_member's_sign": {"agree": 5, "disagree": 0}, "on_each_pair's_order": {"agree": 10, "disagree": 0}, "mean_difference": 0.01, "mean_absolute_difference_as_percent_of_the_mean_size": 0.1, "mean_absolute_difference_in_changes_between_members_as_percent_of_their_mean_size": 3.2}, "B2GP-PLYP-D3(BJ) against ωB97M-V": {"on_each_member's_sign": {"agree": 5, "disagree": 0}, "on_each_pair's_order": {"agree": 10, "disagree": 0}, "mean_difference": 0.054, "mean_absolute_difference_as_percent_of_the_mean_size": 0.4, "mean_absolute_difference_in_changes_between_members_as_percent_of_their_mean_size": 0.9}, "CCSD(T) against ωB97M-V": {"on_each_member's_sign": {"agree": 5, "disagree": 0}, "on_each_pair's_order": {"agree": 10, "disagree": 0}, "mean_difference": 0.106, "mean_absolute_difference_as_percent_of_the_mean_size": 0.8, "mean_absolute_difference_in_changes_between_members_as_percent_of_their_mean_size": 3.5}}}, {"quantity": "the threshold at 0 K of dissociative attachment, with the electron on what remains, in eV", "methods_and_checks": ["A threshold is the least energy that an electron has to bring for the parts at rest, with no barrier or resonance calculated, and a negative one means that the step gives out energy. Single points in PySCF, in a triple-zeta basis with diffuse functions (quadruple zeta for CCSD(T)), on ωB97X-D3(BJ) structures, with a shared spin–orbit shift and, unless the value is vertical, zero-point energy. A member may never have been made. Each ion has the lowest form that any start reached. Other isomers weren't searched for, and may lie lower. Thresholds of attachment aren't checked against measurements."], "members": [{"member": "e⁻ + Mg(EtCp)F → Mg(EtCp)⁻ + F (X = EtCp, ethylcyclopentadienyl)", "ωB97M-V": 5.01, "PBE0-D3(BJ)": 4.9, "r²SCAN-D4": 5.12, "B2GP-PLYP-D3(BJ)": 5.07, "CCSD(T)": 5.04}, {"member": "e⁻ + MgF2 → MgF⁻ + F (X = F)", "ωB97M-V": 4.58, "PBE0-D3(BJ)": 4.41, "r²SCAN-D4": 4.64, "B2GP-PLYP-D3(BJ)": 4.65, "CCSD(T)": 4.67}, {"member": "e⁻ + MgFCl → MgCl⁻ + F (X = Cl)", "ωB97M-V": 4.37, "PBE0-D3(BJ)": 4.21, "r²SCAN-D4": 4.47, "B2GP-PLYP-D3(BJ)": 4.43, "CCSD(T)": 4.46}, {"member": "e⁻ + MgF(NH2) → Mg(NH2)⁻ + F (X = NH2, amido)", "ωB97M-V": 5.04, "PBE0-D3(BJ)": 4.83, "r²SCAN-D4": 5.04, "B2GP-PLYP-D3(BJ)": 5.08, "CCSD(T)": 5.06}, {"member": "e⁻ + MgF(OH) → Mg(OH)⁻ + F (X = OH, hydroxo)", "ωB97M-V": 4.88, "PBE0-D3(BJ)": 4.68, "r²SCAN-D4": 4.9, "B2GP-PLYP-D3(BJ)": 4.93, "CCSD(T)": 4.94}], "agreement": {"margin": 0.05, "all methods": {"on_each_member's_sign": {"agree": 5, "disagree": 0}, "on_each_pair's_order": {"agree": 9, "disagree": 0, "too_close_to_tell": 1}}, "PBE0-D3(BJ) against ωB97M-V": {"on_each_member's_sign": {"agree": 5, "disagree": 0}, "on_each_pair's_order": {"agree": 9, "disagree": 0, "too_close_to_tell": 1}, "mean_difference": -0.17, "mean_absolute_difference_as_percent_of_the_mean_size": 3.6, "mean_absolute_difference_in_changes_between_members_as_percent_of_their_mean_size": 13.6}, "r²SCAN-D4 against ωB97M-V": {"on_each_member's_sign": {"agree": 5, "disagree": 0}, "on_each_pair's_order": {"agree": 9, "disagree": 0, "too_close_to_tell": 1}, "mean_difference": 0.058, "mean_absolute_difference_as_percent_of_the_mean_size": 1.2, "mean_absolute_difference_in_changes_between_members_as_percent_of_their_mean_size": 16.9}, "B2GP-PLYP-D3(BJ) against ωB97M-V": {"on_each_member's_sign": {"agree": 5, "disagree": 0}, "on_each_pair's_order": {"agree": 9, "disagree": 0, "too_close_to_tell": 1}, "mean_difference": 0.056, "mean_absolute_difference_as_percent_of_the_mean_size": 1.2, "mean_absolute_difference_in_changes_between_members_as_percent_of_their_mean_size": 4.0}, "CCSD(T) against ωB97M-V": {"on_each_member's_sign": {"agree": 5, "disagree": 0}, "on_each_pair's_order": {"agree": 9, "disagree": 0, "too_close_to_tell": 1}, "mean_difference": 0.058, "mean_absolute_difference_as_percent_of_the_mean_size": 1.2, "mean_absolute_difference_in_changes_between_members_as_percent_of_their_mean_size": 11.3}}}]}